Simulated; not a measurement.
{"formula": "CuBeAsO4", "space_group": "I-4", "property": "electric field gradients and quadrupole couplings", "method": {"name": "r²SCAN", "program": "dft", "known_error": "In our tests on 74 crystals, 83 quadrupole couplings of various elements lay typically 10% from the measured ones, and within 25% four times in five, though small ones can be far off."}, "notes": ["The gradients are for atoms at rest. Vzz is the tensor's principal value of largest size. A coupling is the size of eQVzz/h, for the isotope's tabulated quadrupole moment Q (Stone, IAEA, INDC(NDS)-0833, 2021).", "The remaining notes are on the crystal's structure and ground state.", "r²SCAN binds monovalent Cu in oxides too weakly against divalent Cu and the metal, by about 0.1 eV for each Cu atom in our test against measurement. So it makes Cu₂O unstable against CuO and Cu, though the real one is stable.", "r²SCAN puts Cu's and Ag's filled d levels too high, so such a compound's gap is typically 0.8 to 1.5 eV too narrow, and can close."], "values": {"sites": {"Cu": {"Vzz_1e21_V_per_m2": 6.3, "asymmetry": 0.0, "Vzz_axis": "along c", "isotope": "63Cu", "quadrupole_coupling_size_MHz": 33.5, "highest_NQR_line_MHz": 16.7}, "Be": {"Vzz_1e21_V_per_m2": -0.05, "asymmetry": 0.0, "isotope": "9Be", "quadrupole_coupling_size_MHz": 0.064, "highest_NQR_line_MHz": 0.032}, "As": {"Vzz_1e21_V_per_m2": 0.53, "asymmetry": 0.0, "isotope": "75As", "quadrupole_coupling_size_MHz": 3.96, "highest_NQR_line_MHz": 1.98}, "O": {"Vzz_1e21_V_per_m2": 12.9, "asymmetry": 0.41, "isotope": "17O", "quadrupole_coupling_size_MHz": 8.0, "highest_NQR_line_MHz": 2.33}}}, "structure": {"cell": {"a": 4.578, "c": 7.444}, "sites": [["Cu", "2a", 0, 0, 0], ["Be", "2c", 0, 0.5, 0.25], ["As", "2b", 0, 0, 0.5], ["O", "8g", 0.1673, 0.2592, 0.3737]], "relaxed_in": "r²SCAN", "starting_structure": "a calculated one from the Alexandria database"}, "ground_state": {"method": "r²SCAN", "program": "dft", "energy_above_hull_meV_per_atom": 51, "magnetic_order": "none"}, "notes_on_the_results": {"notes": ["By Löwdin's projections, Cu's d orbitals hold 9.87 electrons, and dxy + dx²−y² − (dxz + dyz)/2 − dz² is +0.02, with z along the axis of Vzz. These counts move charge from anions to cations, so they compare only between sites with like neighbours, and to about 0.03 electron. A positive imbalance makes Vzz more positive, but uneven p orbitals, which aren't counted, often outweigh it."]}, "run_times": {"this_property": ["r²SCAN single point with electric field gradients (7 atoms, 8×8×8 k-mesh): 7 s on 4 vCPUs (AMD EPYC).", "r²SCAN single point (7 atoms, 8×8×8 k-mesh): 8 s on 4 vCPUs (AMD EPYC).", "Together these used 60 vCPU-seconds."]}}